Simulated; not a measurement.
{"formula": "LaBiF6", "space_group": "Amm2", "property": "Seebeck coefficient against doping and temperature", "of": {"carriers": "electrons"}, "method": {"name": "Boltzmann equation at a constant relaxation time, on r²SCAN's bands with spin–orbit coupling", "program": "The DFT code and BoltzTraP2 26.3.1", "known_error": "In our only tests with gaps over 1 eV in r²SCAN, on three oxides and TiCoSb, whose gaps reach 2.2 eV, it fell short of all 14 measured coefficients, typically by a third."}, "notes": ["BoltzTraP2 interpolated the bands from 238 k-points that symmetry leaves distinct, and misses further points near the edges by about 1 meV.", "Each mass is that of one parabolic band with as many electrons and the same conductivity or Seebeck coefficient.", "The values without an axis are for grains of all orientations side by side.", "While one sign of carrier conducts, the coefficient depends on how the relaxation time changes with energy, and not on its length. The second set of values has scattering in proportion to the density of states, which in doped crystals missed measurements by more, nearly always falling short, and sometimes had the wrong sign.", "Doping only moves the Fermi level in the static crystal's bands, which is crude at 10²¹ per cm³. Phonon drag and polarons are left out, and whether the crystal can be so doped or so heated isn't calculated.", "The remaining notes are on the crystal's structure and ground state.", "Without spin–orbit coupling, the gap in r²SCAN of a compound of Pb, Bi or Po can be far wider than the real one, as it is in PbTe and Bi₂Te₃.", "With spin–orbit coupling a gap in r²SCAN is usually too narrow, so it needn't be nearer the real one than the gap without."], "caution": "Some of these results are doubtful; see the notes after them.", "values": {"net_doping_per_cm3": [1e+18, 1e+19, 1e+20, 1e+21], "seebeck_coefficient_microvolt_per_K": {"300 K": [-596, -399, -208, -57], "600 K": [-682, -484, -288, -116], "900 K": [-736, -537, -340, -158]}, "seebeck_coefficient_with_scattering_by_density_of_states_microvolt_per_K": {"300 K": [-546, -349, -164, -25], "600 K": [-630, -432, -238, -58], "900 K": [-678, -480, -283, -98]}, "seebeck_coefficient_by_axis_microvolt_per_K": {"a": {"300 K": [-551, -353, -160, -52], "600 K": [-643, -446, -253, -122], "900 K": [-721, -523, -330, -170]}, "b": {"300 K": [-611, -413, -220, -58], "600 K": [-688, -490, -293, -113], "900 K": [-735, -537, -339, -152]}, "c": {"300 K": [-593, -395, -205, -57], "600 K": [-681, -483, -288, -119], "900 K": [-738, -540, -343, -163]}}, "conductivity_over_relaxation_time_1e18_per_ohm_m_s": {"300 K": [0.014, 0.14, 1.4, 13], "600 K": [0.013, 0.13, 1.3, 11], "900 K": [0.011, 0.11, 1.1, 10]}, "conductivity_over_relaxation_time_by_axis_1e18_per_ohm_m_s": {"a": {"300 K": [0.0041, 0.04, 0.36, 1.6], "600 K": [0.0026, 0.026, 0.24, 1.7], "900 K": [0.002, 0.02, 0.2, 1.6]}, "b": {"300 K": [0.018, 0.18, 1.8, 18], "600 K": [0.018, 0.18, 1.8, 16], "900 K": [0.016, 0.16, 1.6, 14]}, "c": {"300 K": [0.021, 0.21, 2.0, 18], "600 K": [0.019, 0.19, 1.9, 16], "900 K": [0.017, 0.16, 1.6, 15]}}, "fermi_level_above_the_conduction_band_bottom_eV": {"300 K": [-0.12, -0.06, 0.02, 0.16], "600 K": [-0.29, -0.17, -0.04, 0.13], "900 K": [-0.48, -0.3, -0.12, 0.1]}, "conductivity_mass_in_electron_masses": {"300 K": [2.0, 2.0, 2.0, 2.2], "600 K": [2.1, 2.1, 2.2, 2.5], "900 K": [2.5, 2.5, 2.5, 2.8]}, "seebeck_mass_in_electron_masses": {"300 K": [2.2, 2.2, 2.2, 1.9], "600 K": [2.2, 2.2, 2.1, 2.2], "900 K": [2.2, 2.2, 2.2, 2.2]}, "highest_power_factor_over_relaxation_time_1e10_W_per_m_K2_s": {"300 K": 6.8, "600 K": 16, "900 K": 25}, "doping_at_that_power_factor_per_cm3": {"300 K": 2e+20, "600 K": 6e+20, "900 K": 1e+21}, "seebeck_coefficient_at_that_power_factor_microvolt_per_K": {"300 K": -147, "600 K": -150, "900 K": -158}, "gap_of_these_bands_eV": 4.63}, "structure": {"cell": {"a": 7.31, "b": 3.891, "c": 7.818}, "sites": [["La", "2a", 0, 0, 0], ["Bi", "2b", 0.5, 0, 0.4684], ["F", "2a", 0, 0, 0.6919], ["F", "2b", 0.5, 0, 0.752], ["F", "4c", 0.1796, 0, 0.3885], ["F", "4c", 0.3282, 0, 0.0594]], "relaxed_in": "r²SCAN", "starting_structure": "a calculated one, made by putting other elements into a structure from the Materials Project or the Crystallography Open Database and relaxing it with the learned potential PET-OMat"}, "ground_state": {"method": "r²SCAN", "program": "dft", "energy_above_hull_meV_per_atom": 22, "magnetic_order": "none"}, "notes_on_the_results": {"notes": ["The bands have a gap of 4.63 eV, against a gap of 5.62 eV without spin–orbit coupling. r²SCAN puts empty f bands too low and filled ones too high, so these results would be unreliable if the narrow f bands of La lay near a band edge, which this calculation doesn't tell.", "Within 0.3 eV of their bottom, the conduction bands have minima at the zone-boundary point k = (0.5, 0, 1) (one valley) and at a point near k = (0.5, 0.38, 0.01) (2 valleys, in one spin–orbit branch, 0.21 eV higher). Here k is in the reciprocal axes of the conventional cell. Valleys with a barrier of under 15 meV between them count as one. Where the coupling parts the spins, a valley that is named for a point may lie beside it.", "The highest power factor is sought among the dopings of 10¹⁷ to 10²¹ per cm³ that give the coefficient the carriers' own sign, and leave the Fermi level within 0.5 eV of the gap. At 900 K it is still rising at one of those limits."]}, "run_times": {"this_property": ["r²SCAN+SOC single point with band energies, 2 runs (8 atoms, 108 k-points): 14 s (bands at 75 k-points) and 33 s (bands at 199 k-points) on 16 vCPUs (Intel Xeon).", "BoltzTraP2, band interpolation and Boltzmann transport (8 atoms, 10 bands, 238 irreducible k-points): 6 s on 4 vCPUs (AMD EPYC).", "BoltzTraP2, band interpolation and search for valleys (8 atoms, 10 bands, 238 irreducible k-points): 3 s on 4 vCPUs (AMD EPYC).", "Together these used 13 vCPU-minutes."]}}